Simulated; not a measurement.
{"formula": "Rb3Bi2NpTe6", "space_group": "C2/m", "property": "magnetic ground state among collinear orders", "method": {"name": "r²SCAN+rVV10", "program": "dft", "known_error": "On compounds of Ce, Yb and the actinides in our tests, it told rightly whether a magnet has a net moment or is an antiferromagnet in 29 of 41, and gave moments to 30 of 43 that have no magnetic order."}, "notes": ["The moments are spins alone, and a site's is that within a sphere whose radius is about 0.4 of its atom's shortest bond.", "The values with spin–orbit coupling rest on a further run, with no atom moved and the spins started along c. All the others leave it out. A small change in an actinide's spin doesn't show that the coupling matters little.", "A partly filled 5f shell has several states in r²SCAN, and a calculation can end in one that is up to 0.1 eV per atom above the lowest, with another gap and another ranking of the magnetic orders.", "The moments on neptunium are the spins alone, without the orbital moment, which opposes the spin and is usually as large or larger. The real moments on neptunium, and their order, may be quite different, or they may vanish.", "The ground state's band edges weren't searched for again with spin–orbit coupling, so its gap with that may be too wide. The ground state's two gaps alone don't show whether spin–orbit coupling has inverted the bands.", "With moments on an open 5f shell, the gap in r²SCAN+rVV10 was typically one to two thirds of HSE06's in our tests, both without spin–orbit coupling, which may narrow them.", "With spin–orbit coupling a gap in r²SCAN+rVV10 is usually too narrow, unless the bands are inverted, so it needn't be nearer the real one than the gap without.", "The nearest spins form triangles, whose three spins can't all be opposed. So a non-collinear order, which this search leaves out, may be lower."], "caution": "Some of these results are doubtful; see the notes after them.", "values": {"magnetic_order": "antiferromagnetic", "kind_of_order_is_decided_in_this_method": false, "net_moment_μB_per_formula_unit": 0.0, "site_moments_μB": {"Np": [3.85, -3.85]}, "with_spin_orbit": {"sizes_of_spin_moments_μB": {"Np": 3.71}}, "without_it_on_the_same_k_points": {"sizes_of_spin_moments_μB": {"Np": 3.85}}, "list_of_orders": [{"order": "the ground state's order (spins opposed in 2/3 of the Np–Np pairs at 7.93 Å and all at 8.88 Å)", "energy_meV_per_magnetic_atom": -0.5}, {"order": "spins opposed in 2/3 of the Np–Np pairs at 7.93 Å and none at 8.88 Å", "energy_meV_per_magnetic_atom": -0.5}, {"order": "parallel spins", "energy_meV_per_magnetic_atom": 0}, {"order": "spins opposed in none of the Np–Np pairs at 7.93 Å and all at 8.88 Å", "energy_meV_per_magnetic_atom": 0.1}]}, "structure": {"cell": {"a": 7.931, "b": 13.737, "c": 8.879, "beta": 107.33}, "sites": [["Rb", "2a", 0, 0, 0], ["Rb", "4g", 0, 0.3337, 0], ["Bi", "4h", 0, 0.1667, 0.5], ["Np", "2d", 0, 0.5, 0.5], ["Te", "4i", 0.2333, 0, 0.706], ["Te", "8j", 0.2364, 0.3323, 0.7062]], "relaxed_in": "r²SCAN+rVV10", "starting_structure": "a calculated one from the Alexandria database"}, "ground_state": {"method": "r²SCAN+rVV10", "program": "dft", "energy_above_hull_meV_per_atom": 4}, "notes_on_the_results": {"notes": ["By their coarse meshes of k-points, the list's energies can be several meV off.", "The magnetic order is undecided, since the lowest states are too close to rank with confidence. One of them has a net moment of 4.0 μB per formula unit, and the values are for another. Spins are opposed in 2/3 of the Np–Np pairs at 7.93 Å and in all at 8.88 Å. The spins form alternating (1 1 −1) layers, 6.0 Å apart. With its spins parallel, the net moment is 4.00 μB per formula unit, which counts the spin outside the spheres too. The spins lie 7.9 Å or more apart and hardly couple, so they would be paramagnetic at all but the lowest temperatures.", "This is the lowest state found from six collinear starts. The list's distances and energies, per Np, are from rougher runs with fewer k-points, on the structure relaxed from parallel spins. With the full k-points, and relaxed only where that promised a gain, this state lies 0.4 meV per Np below parallel spins. Relaxing this order promised next to no gain, so its structure is the one to which the parallel start relaxed. The gap depends on the order: in r²SCAN+rVV10 and on the same k-points, another state, with a net moment of 4.0 μB per formula unit, has a gap that is 0.05 eV narrower."]}}